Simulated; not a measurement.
{"formula": "InTiSnCl6", "space_group": "C2", "property": "Bader charges", "method": {"name": "r²SCAN+U+rVV10 (U = 1.4 eV on Ti), with Bader's analysis of the density", "program": "our DFT code", "known_error": "In our tests on over 100 crystals, our DFT code's and VASP's mean charges of an element differed by 0.01 e in the median, and by about 0.3 e at most, in perchlorates, where our DFT code's match a calculation with all the electrons."}, "notes": ["A Bader charge is not an oxidation state: in a salt it's usually smaller, and in an alloy it also counts how the atoms share the space.", "Our own script averages the atoms' charges, and gives any maximum of the density on a bond between two like atoms of a non-metal or metalloid to those atoms.", "The values leave out spin–orbit coupling.", "The remaining notes are on the crystal's structure and ground state.", "In our tests on five chlorides and bromides, the gap in r²SCAN with a U was up to 1.5 eV too narrow.", "r²SCAN+U+rVV10 can choose the wrong magnetic order, or give one to a crystal that really has none.", "A U can give moments to a compound with one d electron that really has none, as it does the metal SrVO₃, and VO₂, whose ions really pair.", "With a U, an order of the d orbitals can distort a crystal far more than it really does."], "caution": "The crystal's structure or ground state is in some doubt; see the notes after the results.", "structure": {"cell": {"a": 7.623, "b": 10.672, "c": 6.252, "beta": 93.62}, "sites": [["In", "2a", 0, 0, 0], ["Ti", "2b", 0, 0.3271, 0.5], ["Sn", "2b", 0, 0.6904, 0.5], ["Cl", "4c", 0.1428, 0.4986, 0.7168], ["Cl", "4c", 0.1827, 0.1721, 0.711], ["Cl", "4c", 0.2109, 0.3206, 0.2379]], "relaxed_in": "r²SCAN+U+rVV10 (U = 1.4 eV on Ti)", "starting_structure": "a calculated one from the Alexandria database"}, "values": {"mean_charges_e": {"In": 0.85, "Ti": 1.91, "Sn": 1.34, "Cl": -0.68}, "mean_basin_volumes_Å3": {"In": 31.7, "Ti": 9.7, "Sn": 24.6, "Cl": 30.5}}, "ground_state": {"method": "r²SCAN+U+rVV10", "program": "our DFT code", "energy_above_hull_meV_per_atom": 54, "magnetic_order": "ferromagnetic", "kind_of_order_is_decided_in_this_method": false}, "notes_on_the_results": {"notes": ["The remaining notes are on the crystal's structure and ground state.", "The crystal's relaxation moved far from the starting structure.", "The crystal's relaxation began in space group P312 with 9 atoms in the primitive cell, and didn't keep that symmetry.", "The magnetic order is undecided, since the lowest states are too close to rank with confidence.", "The gap depends on the order: in r²SCAN+U+rVV10 and on the same k-points, another state, with opposed spins and no net moment, has a gap that is 0.13 eV wider."]}, "run_times": {"this_property": ["Our DFT code, r²SCAN+U+rVV10 single point with Bader charges (9 atoms, 192 k-points, spin-polarised): 51 s on 16 vCPUs (Intel Xeon)."]}}